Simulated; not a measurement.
{"formula": "Bi3FeCr2O12", "space_group": "C2/c", "property": "electric field gradients and quadrupole couplings", "method": {"name": "r²SCAN+U (U = 2.5 eV on Fe and 1 eV on Cr)", "program": "dft", "known_error": "In our tests on 74 crystals, none a known magnet or with a U, 83 quadrupole couplings lay typically 10% from the measured ones, but small ones can be far off, and in four salts with nearly degenerate d orbitals Fe's Mössbauer splittings were mostly 1.6 to 3 times too large."}, "notes": ["The gradients are for atoms at rest. Vzz is the tensor's principal value of largest size. A coupling is the size of eQVzz/h, for the isotope's tabulated quadrupole moment Q (Stone, IAEA, INDC(NDS)-0833, 2021, and for Bi arXiv:2503.19488). A site's number counts its element's sites in the structure's order. The gradients are calculated with harder PAW data than usual, which can change the gradients at elements other than Bi by about a tenth.", "Spin–orbit coupling is left out, which can move the gradients at and beside Bi. In our tests it moved some heavy elements' by next to nothing, and Bi's in Bi₂Se₃ by over half.", "The gradients are those of the magnetic state, whose order, uneven filling of the orbitals or slight distortion can give a site a gradient or an asymmetry that the structure's symmetry forbids. Where it makes a site's atoms differ, the largest is given. An NQR line leaves out the hyperfine field of that order, which would split it.", "The remaining notes are on the crystal's structure and ground state.", "In our tests on oxides, the gap in r²SCAN with a U missed measured ones by 0.5 eV on average, and was about as often too wide as too narrow.", "r²SCAN+U can choose the wrong magnetic order, or give one to a crystal that really has none."], "caution": "Some of these results are doubtful; see the notes after them.", "values": {"sites": {"Bi1": {"Vzz_1e21_V_per_m2": -46.1, "asymmetry": 0.23, "Vzz_axis": "along b", "isotope": "209Bi", "quadrupole_coupling_size_MHz": 471, "highest_NQR_line_MHz": 78.1}, "Bi2": {"Vzz_1e21_V_per_m2": -27.8, "asymmetry": 0.71, "isotope": "209Bi", "quadrupole_coupling_size_MHz": 284, "highest_NQR_line_MHz": 45.3}, "Fe": {"Vzz_1e21_V_per_m2": -6.06, "asymmetry": 0.84}, "Cr": {"Vzz_1e21_V_per_m2": 2.28, "asymmetry": 0.57, "isotope": "53Cr", "quadrupole_coupling_size_MHz": 8.26, "highest_NQR_line_MHz": 4.35}, "O1": {"Vzz_1e21_V_per_m2": -8.04, "asymmetry": 0.31, "isotope": "17O", "quadrupole_coupling_size_MHz": 4.98, "highest_NQR_line_MHz": 1.47}, "O2": {"Vzz_1e21_V_per_m2": 2.94, "asymmetry": 0.5, "isotope": "17O", "quadrupole_coupling_size_MHz": 1.82, "highest_NQR_line_MHz": 0.523}, "O3": {"Vzz_1e21_V_per_m2": -6.0, "asymmetry": 0.16, "isotope": "17O", "quadrupole_coupling_size_MHz": 3.71, "highest_NQR_line_MHz": 1.11}, "O4": {"Vzz_1e21_V_per_m2": 4.98, "asymmetry": 0.89, "isotope": "17O", "quadrupole_coupling_size_MHz": 3.08, "highest_NQR_line_MHz": 0.829}, "O5": {"Vzz_1e21_V_per_m2": -4.04, "asymmetry": 0.77, "isotope": "17O", "quadrupole_coupling_size_MHz": 2.5, "highest_NQR_line_MHz": 0.688}, "O6": {"Vzz_1e21_V_per_m2": 4.26, "asymmetry": 0.89, "isotope": "17O", "quadrupole_coupling_size_MHz": 2.64, "highest_NQR_line_MHz": 0.711}}}, "structure": {"cell": {"a": 16.467, "b": 11.802, "c": 5.148, "beta": 105.66}, "sites": [["Bi", "4e", 0, 0.1621, 0.25], ["Bi", "8f", 0.1574, 0.3853, 0.4141], ["Fe", "4e", 0, 0.6067, 0.25], ["Cr", "8f", 0.1655, 0.1304, 0.9269], ["O", "8f", 0.0482, 0.3025, 0.5224], ["O", "8f", 0.0897, 0.0559, 0.7386], ["O", "8f", 0.0896, 0.4622, 0.0242], ["O", "8f", 0.1215, 0.2119, 0.1279], ["O", "8f", 0.208, 0.2058, 0.7337], ["O", "8f", 0.2404, 0.0513, 0.1173]], "relaxed_in": "r²SCAN+U (U = 2.5 eV on Fe and 1 eV on Cr)", "starting_structure": "a guess, made by putting other elements into another crystal's structure, and relaxing or resizing it with learned potentials"}, "ground_state": {"method": "r²SCAN+U", "program": "dft", "energy_above_hull_meV_per_atom": 0, "magnetic_order": "antiferromagnetic"}, "notes_on_the_results": {"notes": ["By Löwdin's projections, Bi1's p orbital along the axis of Vzz holds 0.60 electrons, and the two across it 0.47 each on average; Bi2's p orbital along the axis of Vzz holds 0.56 electrons, and the two across it 0.49 each on average. These counts move charge from anions to cations, so they compare only between sites with like neighbours, and to about 0.03 electron. In our tests an imbalance of under 0.2 electron followed the gradient poorly.", "Where the asymmetry is near 1, Vzz's sign and axis say little."]}, "run_times": {"this_property": ["r²SCAN+U single point with electric field gradients (72 atoms, 48 k-points, spin-polarised, 800 eV cutoff): 6.1 min on 32 vCPUs (AMD EPYC).", "r²SCAN+U single point (72 atoms, 48 k-points, spin-polarised): 6.6 min on 16 vCPUs (AMD EPYC).", "Together these used 5.0 vCPU-hours."]}}